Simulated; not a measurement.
{"material": "amorphous Sb₂₇Te₃₈Se₃₅", "family": "infrared chalcogenide glasses", "design": {"base": "Se", "second": "Sb", "second_percent": 27, "third": "Te", "third_percent": 38, "fourth": null, "fourth_percent": 0}, "nominal_atomic_percent": {"Sb": 27.0, "Se": 35.0, "Te": 38.0}, "method": "One cell of this glass, which learned potentials quenched from the melt and DFT then relaxed. One cell's values scatter about the glass's. The melts were cooled under a load, which was chosen to bring six trial glasses near their measured densities. So fast a quench leaves more disorder than a real glass has, and the composition may really crystallise or unmix. The cells were relaxed in r²SCAN+rVV10 at one k-point, without spin, first by VASP and then more tightly by our DFT code, which moved this cell's atoms by up to 0.04 Å. The density, the neighbours, the spectrum and HSE06's levels are our DFT code's, of the cells as it left them. The moduli, the formation energy and any dielectric constant are VASP's, of the cells as VASP had left them. A cell counts as relaxed if no force is over 0.15 eV/Å. A learned potential proposes how the ions follow a strain or a field, and directions in which it slides are pinned. That can leave one cell's modulus a fifth too high. The moduli are Voigt's averages, an upper bound. Neighbours are counted within 0.4 Å of the sum of their covalent radii but not across four-membered rings, and their means are over the atoms. The mean bond length averages each kind of bond's median. The formation energy is from the elements' crystals and molecules, whose runs had their own cutoff and k-meshes, with no correction. The electrons' responses are plain r²SCAN's. The spectrum is our DFT code's, of independent electrons on a 2×2×2 mesh, with the empty bands raised by HSE06's shift. Tauc's line is fitted where α is 100,000 to 400,000 per cm. The index is at 1550 nm, from that spectrum alone. The index leaves out the defects' absorption, below the Tauc gap or under 0.25 eV in r²SCAN. From that cut up to the foot of the range of Tauc's fit, or to 0.2 eV above the cut if that is higher, ε₂ is capped by a curve of Tauc's form, (1 − cut/E)², which is scaled to meet the spectrum there, so that ε₂ falls to zero with no step. That shape is a choice. The cut, and the share of ε₂ that the cap keeps, are the whole glass's. A nearly gapless cell's index can be a fifth from the others'. The gap between a cell's HSE06 levels is left out where its gap at Γ in r²SCAN+rVV10 is under 0.25 eV, as such a cell may have a lower state with spin.", "check_against_measurements": {"summary": "Against measurements on chalcogenide films and glasses, this method's mean error, and its root-mean-square error in a change, were: density 3% low and 4% (32 cases, and 1 with no value); Young's modulus 14% low and 20% (32 cases); index 7% high and 11% (18 cases); dielectric constant κ 4% high and 24% (8 cases, and 2 with no value); Tauc gap 22% low and 29% (27 cases). Over amorphous materials of all sorts, they were 1% high and 2% for 50 bond lengths, and 1% high and 13% for 53 coordination numbers. Between like materials the Tauc gap did no better than predicting no change. There were too few cases to judge dielectric constant κ. No formation energy or thermal conductivity was compared. The check didn't have the cap on the spectrum, or our DFT code's relaxation, spectra and levels, so the errors with those are untested.", "properties": {"density": {"bar": "met", "least_change_taken_as_resolved": "10%"}, "Young's modulus": {"bar": "missed, with an error in a change of 20%, against a bar of 13% and 44% for predicting no change", "least_change_taken_as_resolved": "22%"}, "refractive index": {"bar": "missed, with an error in a change of 11%, against a bar of 3.5% and 22% for predicting no change", "least_change_taken_as_resolved": "13%"}, "mean bond length": {"bar": "missed, with an error in a change of 2.7% among films, against a bar of 2% and 22% for predicting no change", "least_change_taken_as_resolved": "4%"}, "mean coordination number": {"bar": "missed, with an error in a change of 13% (15% among films), against a bar of 10% and 69% for predicting no change", "least_change_taken_as_resolved": "17%"}}, "failed": {"Tauc gap, between like materials": "an error in a change of 29%, against a bar of 9% and 24% for predicting no change"}}, "atoms_in_the_cell": {"Sb": 26, "Se": 34, "Te": 37}, "density_g_per_cm3": 5.614, "youngs_modulus_gpa": null, "mean_coordination": 2.495, "mean_bond_length_angstrom": 2.736, "formation_energy_ev_per_atom": -0.06, "refractive_index": 4.337, "tauc_gap_ev": null, "bulk_modulus_gpa": null, "shear_modulus_gpa": null, "hse06_gap_between_levels_at_gamma_ev": null, "failures": [], "structure_from_the_learned_potential": {"cubic_cell_side_angstrom": 14.612, "positions_angstrom": {"Sb": [[5.713, 6.585, 5.243], [9.542, 4.569, 2.503], [2.579, 10.241, 13.125], [13.045, 3.504, 8.591], [14.338, 2.972, 12.295], [13.453, 0.833, 0.981], [5.326, 12.77, 11.636], [6.263, 1.565, 8.976], [2.861, 4.185, 9.029], [9.526, 12.72, 11.193], [11.632, 7.873, 1.736], [12.537, 5.082, 5.216], [8.109, 3.619, 6.016], [1.255, 0.181, 6.184], [8.127, 13.5, 0.364], [1.765, 14.042, 13.206], [0.954, 3.05, 3.25], [4.301, 2.741, 5.719], [13.02, 12.559, 7.155], [4.856, 12.607, 3.669], [12.242, 7.353, 8.308], [4.162, 5.996, 12.565], [7.556, 9.657, 3.697], [1.865, 10.84, 5.509], [1.898, 7.158, 1.237], [1.963, 12.287, 9.586]], "Se": [[13.473, 7.457, 5.978], [10.329, 12.356, 1.296], [5.012, 4.511, 14.509], [9.888, 0.502, 13.686], [7.889, 11.619, 12.869], [3.246, 14.331, 10.638], [1.686, 7.72, 3.879], [3.192, 1.641, 7.815], [13.838, 5.772, 9.609], [2.868, 11.044, 3.141], [6.046, 11.083, 5.493], [3.183, 7.118, 9.818], [3.815, 3.472, 11.312], [0.618, 12.046, 11.885], [10.127, 2.884, 4.415], [3.851, 12.435, 14.126], [1.593, 5.767, 13.104], [2.857, 1.094, 4.019], [13.723, 0.494, 12.634], [9.733, 10.679, 9.5], [0.981, 2.335, 0.731], [6.78, 13.51, 9.352], [6.635, 4.421, 3.967], [5.754, 7.897, 3.025], [13.83, 5.531, 2.494], [13.546, 1.509, 3.656], [14.338, 12.76, 4.931], [3.085, 12.94, 6.587], [11.766, 11.736, 12.179], [10.929, 5.137, 7.463], [0.013, 13.976, 8.71], [10.249, 6.771, 3.753], [14.562, 3.797, 6.425], [0.647, 2.503, 9.907]], "Te": [[5.526, 0.793, 13.436], [11.449, 9.215, 11.753], [0.707, 13.317, 1.343], [11.467, 9.719, 5.571], [13.416, 8.245, 13.53], [3.531, 4.962, 2.009], [6.329, 11.267, 1.645], [11.585, 3.095, 11.619], [7.303, 10.539, 8.736], [1.011, 7.862, 11.623], [5.642, 4.593, 8.011], [6.754, 3.041, 12.186], [9.256, 6.127, 10.46], [14.601, 9.641, 8.945], [6.896, 7.749, 8.61], [7.992, 7.015, 0.092], [9.057, 2.161, 9.069], [8.772, 2.694, 14.149], [7.441, 7.57, 12.098], [9.572, 11.85, 5.32], [8.395, 7.519, 6.299], [11.784, 0.48, 6.445], [12.915, 10.09, 2.993], [9.52, 14.305, 7.875], [4.215, 8.346, 0.018], [2.78, 5.779, 5.126], [12.099, 4.249, 1.097], [11.003, 5.587, 12.587], [6.614, 1.059, 6.106], [9.377, 9.368, 0.805], [1.785, 7.807, 7.741], [10.722, 13.614, 3.547], [14.313, 10.756, 0.383], [7.579, 0.819, 2.675], [5.098, 1.207, 1.534], [4.319, 10.216, 10.828], [4.162, 9.424, 6.653]]}}, "structure_relaxed_by_dft": {"cubic_cell_side_angstrom": 14.624, "positions_angstrom": {"Sb": [[5.579, 6.733, 5.253], [9.502, 4.514, 2.805], [2.716, 10.368, 13.198], [13.009, 3.69, 8.603], [14.016, 3.043, 12.397], [13.494, 0.722, 1.026], [5.565, 12.891, 11.567], [6.298, 1.209, 8.945], [2.513, 4.067, 9.206], [9.673, 12.528, 10.901], [11.728, 7.787, 1.738], [12.531, 5.306, 5.338], [7.914, 3.756, 6.245], [1.183, 0.188, 6.003], [8.326, 13.569, 0.319], [1.952, 14.172, 13.112], [1.016, 2.933, 3.255], [4.187, 2.902, 5.765], [13.08, 12.429, 7.176], [4.933, 12.683, 3.661], [12.379, 7.572, 8.482], [4.136, 5.782, 12.517], [7.623, 9.67, 3.549], [1.976, 10.885, 5.508], [1.929, 7.247, 1.126], [2.022, 12.394, 9.547]], "Se": [[13.519, 7.637, 6.106], [10.585, 12.406, 0.974], [5.027, 4.518, 0.025], [9.91, 0.85, 13.642], [8.008, 11.639, 12.644], [3.344, 14.44, 10.624], [1.467, 7.878, 3.777], [2.985, 1.763, 7.825], [13.884, 5.865, 9.769], [3.064, 10.981, 3.162], [6.228, 11.212, 5.46], [3.326, 7.258, 10.063], [3.648, 3.298, 11.401], [0.756, 12.167, 11.892], [10.099, 3.078, 4.881], [4.009, 12.667, 14.11], [1.55, 5.835, 13.074], [2.773, 0.991, 3.952], [13.663, 0.535, 12.819], [9.711, 10.434, 9.299], [0.95, 2.294, 0.727], [6.584, 13.231, 9.048], [6.501, 4.441, 4.078], [5.674, 8.02, 3.019], [13.741, 5.635, 2.581], [13.643, 1.427, 3.79], [14.427, 12.602, 4.933], [3.133, 13.044, 6.535], [11.929, 11.544, 11.818], [10.942, 5.43, 7.624], [0.02, 13.953, 8.675], [10.166, 6.871, 3.806], [14.559, 3.952, 6.484], [0.379, 2.414, 10.061]], "Te": [[5.575, 0.729, 13.699], [11.341, 9.022, 11.769], [0.789, 13.22, 1.256], [11.377, 9.88, 5.529], [13.268, 8.031, 13.492], [3.428, 5.016, 2.014], [6.455, 11.361, 1.588], [11.358, 3.223, 11.352], [7.278, 10.192, 8.565], [1.045, 8.011, 11.69], [5.203, 4.725, 7.874], [6.666, 3.09, 12.213], [9.101, 6.025, 10.784], [0.147, 9.771, 8.921], [6.918, 7.417, 8.788], [8.124, 6.969, 0.211], [9.07, 1.798, 8.888], [8.591, 2.86, 14.225], [7.276, 7.575, 12.301], [9.603, 11.937, 4.799], [8.376, 7.004, 6.433], [11.781, 0.25, 6.249], [12.987, 10.032, 2.972], [9.358, 14.067, 7.301], [4.302, 8.296, 14.484], [2.659, 6.084, 5.112], [12.034, 4.112, 1.426], [10.548, 5.257, 13.085], [6.396, 1.123, 6.039], [9.444, 9.372, 0.812], [2.018, 7.899, 7.882], [11.146, 13.63, 3.227], [14.292, 10.784, 0.364], [8.057, 0.634, 2.716], [5.511, 1.355, 1.746], [4.488, 10.34, 10.935], [4.4, 9.51, 6.687]]}}, "structure_as_vasp_had_left_it": {"cubic_cell_side_angstrom": 14.622, "positions_angstrom": {"Sb": [[5.592, 6.73, 5.252], [9.482, 4.509, 2.803], [2.706, 10.362, 13.193], [13.011, 3.684, 8.6], [14.035, 3.052, 12.393], [13.484, 0.728, 1.025], [5.545, 12.891, 11.569], [6.282, 1.214, 8.944], [2.52, 4.083, 9.194], [9.655, 12.553, 10.914], [11.729, 7.787, 1.734], [12.519, 5.309, 5.33], [7.925, 3.752, 6.251], [1.191, 0.197, 6.028], [8.311, 13.555, 0.315], [1.931, 14.176, 13.118], [1.016, 2.945, 3.256], [4.197, 2.898, 5.74], [13.074, 12.418, 7.184], [4.921, 12.687, 3.662], [12.372, 7.574, 8.491], [4.146, 5.809, 12.524], [7.629, 9.672, 3.552], [1.966, 10.874, 5.51], [1.921, 7.239, 1.134], [2.026, 12.386, 9.543]], "Se": [[13.514, 7.643, 6.111], [10.571, 12.389, 0.995], [5.034, 4.512, 0.022], [9.9, 0.817, 13.618], [7.996, 11.64, 12.66], [3.342, 14.439, 10.621], [1.456, 7.855, 3.794], [2.997, 1.761, 7.812], [13.892, 5.863, 9.767], [3.056, 10.972, 3.161], [6.225, 11.212, 5.46], [3.324, 7.249, 10.051], [3.654, 3.315, 11.395], [0.751, 12.158, 11.89], [10.115, 3.076, 4.875], [4.011, 12.661, 14.106], [1.551, 5.842, 13.084], [2.778, 1.002, 3.955], [13.68, 0.534, 12.803], [9.709, 10.452, 9.306], [0.957, 2.29, 0.724], [6.584, 13.235, 9.046], [6.511, 4.438, 4.069], [5.682, 8.017, 3.013], [13.742, 5.628, 2.581], [13.644, 1.415, 3.776], [14.425, 12.597, 4.942], [3.136, 13.037, 6.536], [11.919, 11.571, 11.826], [10.944, 5.422, 7.633], [0.024, 13.96, 8.671], [10.158, 6.869, 3.807], [14.555, 3.951, 6.467], [0.402, 2.42, 10.052]], "Te": [[5.56, 0.715, 13.691], [11.322, 9.05, 11.753], [0.787, 13.214, 1.251], [11.393, 9.876, 5.546], [13.244, 8.032, 13.484], [3.431, 5.007, 2.02], [6.44, 11.353, 1.586], [11.372, 3.202, 11.341], [7.277, 10.187, 8.567], [1.038, 8.015, 11.682], [5.222, 4.72, 7.864], [6.644, 3.082, 12.216], [9.123, 6.029, 10.769], [0.137, 9.778, 8.927], [6.917, 7.405, 8.792], [8.145, 6.958, 0.204], [9.061, 1.823, 8.887], [8.602, 2.843, 14.213], [7.275, 7.564, 12.294], [9.598, 11.936, 4.828], [8.386, 7.002, 6.426], [11.781, 0.258, 6.245], [12.996, 10.033, 2.974], [9.362, 14.069, 7.317], [4.308, 8.292, 14.485], [2.667, 6.07, 5.133], [12.028, 4.113, 1.417], [10.556, 5.246, 13.079], [6.411, 1.116, 6.032], [9.449, 9.382, 0.806], [2.013, 7.894, 7.868], [11.135, 13.634, 3.247], [14.275, 10.779, 0.354], [8.043, 0.642, 2.716], [5.493, 1.361, 1.744], [4.474, 10.333, 10.918], [4.403, 9.508, 6.686]]}}, "notes_on_the_results": {"why_null": "Values of hse06_gap_between_levels_at_gamma_ev and tauc_gap_ev that aren't known to be sound are left out. Values of youngs_modulus_gpa, bulk_modulus_gpa and shear_modulus_gpa that aren't known to be sound are left out."}, "run_times": ["melt and quench on a learned NEP in LAMMPS, and an anneal on PET-MAD-S 1.6, 6 runs (97 to 103 atoms): 1,283 to 1,475 s each on 4 vCPUs (AMD EPYC).", "r²SCAN+rVV10 relaxation in our DFT code, 6 runs (97 to 103 atoms): 69 to 425 s each on 8 vCPUs (AMD EPYC).", "r²SCAN optical spectrum and HSE06 levels in our DFT code, 6 runs (97 to 103 atoms): 115 to 325 s each on 16 vCPUs (AMD EPYC, Intel Xeon)."]}